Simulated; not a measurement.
{"formula": "Mg4ZrAu5", "space_group": "P4/mmm", "property": "electric field gradients and quadrupole couplings", "method": {"name": "r²SCAN", "program": "dft", "known_error": "These runs use the DFT code's usual PAW data, as the ground state did."}, "notes": ["The gradients are for atoms at rest. Vzz is the tensor's principal value of largest size. A coupling is the size of eQVzz/h, for the isotope's tabulated quadrupole moment Q (Stone, IAEA, INDC(NDS)-0833, 2021). A site's number counts its element's sites in the structure's order.", "Spin–orbit coupling is left out, which can move the gradients at and beside Au. In our tests it moved some heavy elements' by next to nothing, and Bi's in Bi₂Se₃ by over half.", "The gradients are those of the magnetic state, whose order, uneven filling of the orbitals or slight distortion can give a site a gradient or an asymmetry that the structure's symmetry forbids. Where it makes a site's atoms differ, the largest is given. An NQR line leaves out the hyperfine field of that order, which would split it.", "The remaining notes are on the crystal's structure and ground state.", "r²SCAN can give a metal moments that are too large, or that the real one lacks, and can choose the wrong order."], "caution": "Some of these results are doubtful; see the notes after them.", "structure": {"cell": {"a": 3.241, "c": 17.105}, "sites": [["Mg", "2g", 0, 0, 0.2085], ["Mg", "2g", 0, 0, 0.403], ["Zr", "1a", 0, 0, 0], ["Au", "1d", 0.5, 0.5, 0.5], ["Au", "2h", 0.5, 0.5, 0.1098], ["Au", "2h", 0.5, 0.5, 0.3057]], "relaxed_in": "r²SCAN", "starting_structure": "a calculated one from the Alexandria database"}, "values": {"sites": {"Mg1": {"Vzz_1e21_V_per_m2": 0.04}, "Mg2": {"Vzz_1e21_V_per_m2": 0.0}, "Zr": {"Vzz_1e21_V_per_m2": 1.55, "asymmetry": 0.0, "isotope": "91Zr", "quadrupole_coupling_size_MHz": 6.58, "highest_NQR_line_MHz": 1.98}, "Au1": {"Vzz_1e21_V_per_m2": 1.85, "asymmetry": 0.0, "Vzz_axis": "along c", "isotope": "197Au", "quadrupole_coupling_size_MHz": 24.4, "highest_NQR_line_MHz": 12.2}, "Au2": {"Vzz_1e21_V_per_m2": -2.83, "asymmetry": 0.0, "Vzz_axis": "along c", "isotope": "197Au", "quadrupole_coupling_size_MHz": 37.4, "highest_NQR_line_MHz": 18.7}, "Au3": {"Vzz_1e21_V_per_m2": -1.12, "asymmetry": 0.0, "Vzz_axis": "along c", "isotope": "197Au", "quadrupole_coupling_size_MHz": 14.8, "highest_NQR_line_MHz": 7.41}}}, "ground_state": {"method": "r²SCAN", "program": "dft", "energy_above_hull_meV_per_atom": 18, "magnetic_order": "ferromagnetic", "kind_of_order_is_decided_in_this_method": false}, "notes_on_the_results": {"notes": ["At Au1, a coarser mesh of k-points changes the gradient by 8%.", "At Au3, a coarser mesh of k-points changes the gradient by 13%.", "By Löwdin's projections in the DFT code, Au1's d orbitals hold 9.83 electrons, and dxy + dx²−y² − (dxz + dyz)/2 − dz² is 0.00, with z along the axis of Vzz; Au2's d orbitals hold 9.69 electrons, and dxy + dx²−y² − (dxz + dyz)/2 − dz² is +0.01, with z along the axis of Vzz; Au3's d orbitals hold 9.83 electrons, and dxy + dx²−y² − (dxz + dyz)/2 − dz² is 0.00, with z along the axis of Vzz. These counts move charge from anions to cations, so they compare only between sites with like neighbours, and to about 0.03 electron. A positive imbalance makes Vzz more positive, but uneven p orbitals, which aren't counted, often outweigh it.", "At Mg2, Vzz is under 0.005 in size, and is counted as zero.", "The gradient at Au1, Au2 and Au3 is less sure than the known error says. Those of linear gold(I) were 11 to 38% too small, and those of square-planar gold(III) up to 1.9 mm/s off, most of all where the measured one is near zero.", "At Mg1 and Zr, a coarser mesh of k-points may change the gradient by up to a quarter, or by 0.04 × 10²¹ V/m² where it is small.", "At Mg1 the asymmetry comes out as 0.00, and 25Mg's coupling and highest NQR line as 0.179 and 0.054 MHz. Only Vzz is given as a value, and it shows only that the gradient is near zero, since in a metal so small a one may be mostly the k-mesh's noise.", "The remaining notes are on the crystal's structure and ground state.", "The magnetic order is undecided, since the lowest states are too close to rank with confidence."]}, "run_times": {"this_property": ["r²SCAN single point with electric field gradients (10 atoms, 2,166 k-points, spin-polarised): 2.4 min on 16 vCPUs (Intel Xeon).", "r²SCAN single point with electric field gradients on a coarser k-mesh as a check (10 atoms, 1,024 k-points, spin-polarised): 1.8 min on 4 vCPUs (Intel Xeon).", "r²SCAN single point (10 atoms, 512 k-points, spin-polarised): 30 s on 16 vCPUs (AMD EPYC).", "Together these used 54 vCPU-minutes."]}}